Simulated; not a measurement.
{"formula": "Sm2Sn2O7", "space_group": "Fd-3m", "property": "band gap", "method": {"name": "HSE06, without phonons or spin–orbit coupling, but for the values that name the coupling", "program": "our DFT code"}, "notes": ["Real 4f levels can lie within the gap, and absorb light below it.", "The remaining notes are on the crystal's structure and ground state.", "Sm is calculated as trivalent, with its 4f electrons held in the core, so their moment and levels are left out. Its PAW file is pslibrary's, regenerated with an added f projector that was set by agreement with VASP.", "Sm's empty 4f level may really lie below the conduction band, and narrow the gap.", "The ground state's values with spin–orbit coupling are our DFT code's without it, plus the changes that VASP finds in r²SCAN, since our DFT code can't add it with our PAW files that hold 4f electrons in the core."], "structure": {"origin_choice": 2, "cell": {"a": 10.526}, "sites": [["Sm", "16c", 0, 0, 0], ["Sn", "16d", 0.5, 0.5, 0.5], ["O", "8a", 0.125, 0.125, 0.125], ["O", "48f", 0.4154, 0.125, 0.125]], "relaxed_in": "r²SCAN", "starting_structure": "a calculated one from the Materials Project"}, "values": {"band_gap_eV": 4.51, "gap_type": "direct", "valence_top_at": "Γ", "conduction_bottom_at": "Γ", "least_direct_gap_eV": 4.51, "band_gap_with_spin_orbit_eV": 4.49, "least_direct_gap_with_spin_orbit_eV": 4.49}, "ground_state": {"method": "r²SCAN", "program": "our DFT code", "energy_above_hull_meV_per_atom": 0, "band_gap_eV": 3.6, "band_gap_with_spin_orbit_eV": 3.58, "magnetic_order_without_4f_moments": "none"}, "notes_on_the_results": {"notes": ["The gap with spin–orbit coupling is HSE06's, less the 0.02 eV that the coupling takes from the gap in VASP's r²SCAN on this structure. That is only an estimate. The least direct gap with it is estimated in the same way. The coupling can't be added in our DFT code, since our PAW files with 4f electrons in the core are only scalar-relativistic."], "on_the_method": {"known_error": "In our tests on crystals other than halides to which it gave 4 to 6 eV, HSE06 missed 14 measured band gaps by 0.4 eV on average, nearly always too narrow, and 28 edges of absorption by as much, either way."}}, "run_times": {"this_property": ["Our DFT code, HSE06 single point with band energies (22 atoms, 16 k-points, bands at 2 k-points): 45 s on 16 vCPUs (AMD EPYC)."]}}